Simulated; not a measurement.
{"formula": "Tl3Sc3NpSe8", "space_group": "R-3m", "property": "a calculation that gave no result", "of": {"calculation": "an absorption spectrum", "settings": {"gap": "HSE06", "wavelength": 589, "thickness": 500}}, "method": {"name": "an absorption spectrum, for the crystal as relaxed in r²SCAN+rVV10", "program": "dft"}, "notes": ["The remaining notes are on the crystal's structure and ground state.", "A partly filled 5f shell has several states in r²SCAN, and a calculation can end in one that is up to 0.1 eV per atom above the lowest, with another gap and another ranking of the magnetic orders.", "The ground state's moments on neptunium are the spins alone, without the orbital moments that spin–orbit coupling brings. The real moments on neptunium, and their order, may be quite different, or they may vanish.", "The ground state leaves out spin–orbit coupling, which may narrow its gap.", "With moments on an open 5f shell, the gap in r²SCAN+rVV10 was typically one to two thirds of HSE06's in our tests, both without spin–orbit coupling, which may narrow them.", "r²SCAN+rVV10 can choose the wrong magnetic order, or give one to a crystal that really has none."], "caution": "The crystal's structure or ground state is in some doubt; see the notes after the results.", "structure": {"cell": {"a": 7.906, "c": 23.029}, "sites": [["Tl", "9d", 0.5, 0, 0.5], ["Sc", "9e", 0.5, 0, 0], ["Np", "3a", 0, 0, 0], ["Se", "6c", 0, 0, 0.2684], ["Se", "18h", 0.1611, 0.8389, 0.5998]], "relaxed_in": "r²SCAN+rVV10", "starting_structure": "a calculated one from the Alexandria database"}, "ground_state": {"method": "r²SCAN+rVV10", "program": "dft", "energy_above_hull_meV_per_atom": 18, "magnetic_order": "antiferromagnetic", "kind_of_order_is_decided_in_this_method": false}, "notes_on_the_results": {"notes": ["The electrons did not reach self-consistency.", "The remaining notes are on the crystal's structure and ground state.", "The magnetic order is undecided, since the states that were compared may fill their orbitals differently."]}, "run_times": {"this_calculation": ["r²SCAN+rVV10 single point with independent-particle optics, with its SCF unconverged (30 atoms, 60 k-points, 202 empty bands, spin-polarised): 48 min on 16 vCPUs (Intel Xeon)."]}}